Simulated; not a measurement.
{"formula": "FrSbCl4", "space_group": "C2/m", "property": "band gap", "method": {"name": "HSE06, without phonons or spin–orbit coupling, but for the values that name the coupling", "program": "dft"}, "notes": ["HSE06's band edges were sought on its k-mesh, at points where the ground state's bands lie at or near their edges, and where its own levels pointed to a narrower gap. So a place that symmetry doesn't fix is usually taken from those bands, and is only rough.", "The change that spin–orbit coupling makes to the gap is from HSE06 made self-consistent with it.", "Coordinates of k are in the reciprocal axes of the conventional cell.", "The remaining notes are on the crystal's structure and ground state.", "Nearly all the compounds of Fr from which the hull is built are copies of like elements' compounds, so a missing competing phase is likelier than usual."], "values": {"band_gap_eV": 4.41, "gap_type": "indirect", "valence_top_at": "near k = (0.05, 0.47, 0.03)", "conduction_bottom_at": "zone-boundary point k = (0, 0, 0.5)", "least_direct_gap_eV": 4.65, "least_direct_gap_at": "zone-boundary point k = (0.5, 0.5, 0)", "band_gap_with_spin_orbit_eV": 4.24, "least_direct_gap_with_spin_orbit_eV": 4.47}, "structure": {"cell": {"a": 12.494, "b": 7.359, "c": 8.969, "beta": 115.16}, "sites": [["Fr", "4i", 0.1157, 0, 0.3702], ["Sb", "4i", 0.3852, 0, 0.1072], ["Cl", "4g", 0, 0.2431, 0], ["Cl", "4i", 0.4274, 0, 0.6508], ["Cl", "8j", 0.1788, 0.2469, 0.7577]], "relaxed_in": "r²SCAN+rVV10", "starting_structure": "a guess, made by putting other elements into another crystal's structure, with its cell estimated from like compounds, by learned potentials and a fit to DFT's volumes"}, "ground_state": {"method": "r²SCAN+rVV10", "program": "dft", "energy_above_hull_meV_per_atom": 11, "band_gap_eV": 3.78, "band_gap_with_spin_orbit_eV": 3.63, "magnetic_order": "none"}, "notes_on_the_results": {"on_the_method": {"known_error": "In our tests on ten ionic halides to which it gave 4 to 6 eV, HSE06 was 1.1 to 2.6 eV narrower than the measured band gap."}}, "run_times": {"this_property": ["HSE06 single point with band energies, 2 runs (12 atoms): 15 s (16 k-points, bands at 6 k-points) and 20 s (12 k-points, bands at 4 k-points) on 16 vCPUs.", "HSE06+SOC single point with band energies (12 atoms, 12 k-points, bands at 4 k-points): 7.5 min on 32 vCPUs (Intel Xeon).", "Together these used 4.2 vCPU-hours."]}}